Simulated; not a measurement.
{"what": "Modifying a surface, as before an etch: added S, on bare NiSi(010), in the setting Pnma, whose b is the shortest axis", "coverage": "8 S atoms in the cell, which is 7.1 per nm², or 2 for each (1×1) cell of the unreconstructed face", "series": "The coverage changes, through 1, 4, 8, 12 and 16 in the cell.", "method": "Plane-wave PAW DFT in our DFT code, with a smooth cutoff centred on 570 eV, a shifted 3×3 mesh, a dipole correction, and Gaussian smearing of 0.2 eV, extrapolated to zero. Slabs and gases were relaxed in r²SCAN+rVV10. RPBE and rev-vdW-DF2 are single points on the r²SCAN+rVV10 structures and lattice, and of those only rev-vdW-DF2 has dispersion. The cell keeps the untreated lattice, so a modified layer can be strained. Energies have no zero-point, thermal or spin–orbit terms, and none is a barrier. Each slab's energy had a search for lower electronic states, spin-polarised ones included. Each gas is the lowest of a few shapes, in each functional's own lowest spin, which needn't be the measured ground state.", "starting_surface": "Ni₄₀Si₄₀, over 112.9 Å². The slab was cut from the bulk crystal, with 5 atomic layers. The lowest 2 are held at the bulk's places. This five-layer slab takes a (1×2) distortion of up to 0.5 Å, which is calculated and not a measured one, and an adsorbate can change it.", "search": "Basin hopping with short anneals, on the learned potentials PET-MAD-XS and PET-MAD-S (1.6), which have no spin, tried 9,206 structures, with the added atoms on the surface, in its bonds and beneath it. From the lowest, 200 more were tried on another learned potential. The lowest structures at a lower coverage (repeated at other sites) and with other added elements were also tried here, first on a learned potential. The surface's own atoms could move, but none was added or lost. A structure didn't count if a molecule had come off, if two like added atoms had bonded, if one lay among the held atoms, or if it stood over 6 Å above the starting top. DFT calculated 20 of them and relaxed 5, with PET-MAD-S choosing the optimiser's steps. DFT ranked them without spin, apart from the few that had a search for lower states, and then tried 19 of the others again with spin. The lowest in this cell needn't be the real surface's form, nor one that it can reach.", "known_errors": "This surface's values haven't been checked against measurements. On elemental metals, r²SCAN+rVV10 overbound 14 measured adatoms by a mean 12% of their bonds (0.41 eV), and RPBE erred by 5%. Against nine measured enthalpies of reactions among main-group gases, the bare electronic energies were off by a mean 2% (0.16 eV) in r²SCAN+rVV10, 8% in RPBE, 5% in rev-vdW-DF2 and 2% in HSE06. Against four of tungsten's fluorides, which also lack spin–orbit coupling, r²SCAN+rVV10 overbound by a mean 7% (0.9 eV). Removal energies haven't been checked against measurements, and aren't etch rates. They can jump by several eV between coverages, with how well the hole heals. Of about 1,600 whose remaining atoms another calculation also reached, a fifth were over 10% lower with the rest in its lowest known form. RPBE's removal energies can be far below the others'. In one test each on Si, TiN and HfO₂, relaxing the slabs in RPBE at its own volume raised them by 1, 5 and 19% (up to 0.65 eV), which closed under a fifth of that difference. A second search, twice as hard and from another seed, ended over 0.05 eV a cell above or below the first in 3 of 78 plain overlayers, and in 33 of 76 rebuilt layers. Those 33 differed by a median 3% of the mean reaction energy (0.04 eV), and four by over 10%. On the same structures and one k-point, VASP differed from our DFT code by a mean 0.7% in both 173 reaction energies (0.01 eV) and 100 removal energies (0.03 eV). Lower structures can still have been missed. A rebuilt layer's shift of levels depends on the structure that its search ended in, which all the methods share. In 76 such layers a second search moved it by a mean 22% (0.24 eV) in r²SCAN+rVV10, and by up to 2 eV, with a change of sign. It moved 78 plain overlayers' shifts by a mean 4%, and seven of those by 0.05 to 0.5 eV.", "lowest_structure_in_r²SCAN+rVV10": "Back bonds broken in the cell: 6. Added atoms that lie beneath a neighbour: 0.", "reaction_energies_eV (negative is downhill)": [{"reaction": "1/2 S₂(g) → S(surface)", "mean_from_the_starting_surface": {"r²SCAN+rVV10": -2.51, "RPBE": -1.86, "rev-vdW-DF2": -2.36}, "methods_on_its_sign": "they agree", "mean_from_4_to_8_in_the_cell": {"r²SCAN+rVV10": -2.18, "RPBE": -1.59, "rev-vdW-DF2": -2.08}}, {"reaction": "S(g) → S(surface)", "mean_from_the_starting_surface": {"r²SCAN+rVV10": -4.94, "RPBE": -4.2, "rev-vdW-DF2": -4.82}, "methods_on_its_sign": "they agree"}, {"reaction": "H₂S(g) → S(surface) + H₂(g)", "mean_from_the_starting_surface": {"r²SCAN+rVV10": -1.69, "RPBE": -1.09, "rev-vdW-DF2": -1.59}, "methods_on_its_sign": "they agree"}], "taking_off_an_atom": {"about": "The energy to take one atom of the surface into the gas, alone or with ligands from within 5 Å. PET-MAD-S ranked up to 12 unlike atoms that have enough within that reach, mostly with only their own and the nearest others, and DFT relaxed what the easiest of those left behind. That had no further search, so each value is an upper bound on its reaction's energy in this cell. A lone atom was taken from a modified site. Bonds and moves are net changes, since a like atom can drop into the hole. Only these products were tried.", "from_this_surface": [{"leaves_as": "Ni(g)", "its_unpaired_electrons_in_r²SCAN+rVV10": 2, "energy_eV": {"r²SCAN+rVV10": 6.07, "RPBE": 5.26, "rev-vdW-DF2": 6.01}, "methods_on_the_sign": "they agree", "bonds_cut": {"Ni–Si": 4, "Ni–S": 2}, "atoms_tried": 4, "largest_move_of_the_rest_Å": 0.51}, {"leaves_as": "SiS(g)", "its_unpaired_electrons_in_r²SCAN+rVV10": 0, "energy_eV": {"r²SCAN+rVV10": 4.03, "RPBE": 2.7, "rev-vdW-DF2": 3.56}, "methods_on_the_sign": "they agree", "bonds_cut": {"Ni–Si": 4, "Si–S": 2}, "its_ligands": "It had 1 of its 1 ligand already.", "atoms_tried": 5, "largest_move_of_the_rest_Å": 0.35}], "from_the_starting_surface": [{"leaves_as": "Ni(g)", "its_unpaired_electrons_in_r²SCAN+rVV10": 2, "energy_eV": {"r²SCAN+rVV10": 5.79, "RPBE": 5.2, "rev-vdW-DF2": 5.89}, "methods_on_the_sign": "they agree", "bonds_cut": {"Ni–Si": 4}, "atoms_tried": 3, "largest_move_of_the_rest_Å": 0.39, "with_the_rest_in_its_lowest_known_form": {"about": "Another calculation reached a lower structure of the remaining atoms, by taking NiO off the surface with added O (1 in the cell). Getting there from this one may take several hops, which weren't calculated.", "energy_eV": {"r²SCAN+rVV10": 5.63, "RPBE": 5.11, "rev-vdW-DF2": 5.75}}}]}, "the_modified_layer": {"about": "All in r²SCAN+rVV10, as means over each group. For the surface's own atoms, two numbers are the values before and after the modification. Bonds are judged by distance. A back bond joins two of the starting surface's atoms, other than H and terminal groups, and counts as broken once it's 25% longer or another atom has gone into it. ICOHP (more negative for a stronger covalent bond, and not a bond energy) and the bond order ICOBI come from our DFT code's own, still provisional projection, and compare only between bonds of the same elements. Bader's charges are left out where their basins are in doubt. Löwdin's depend on the projection, and show only trends.", "added_atoms": [{"atoms": "2 S, bonded to 1 Ni and 2 Si", "height_over_those_Å": 1.32, "Bader_charge_e": -1.1, "Löwdin_charge_e": -0.23, "S–Ni": {"length_Å": 2.291, "ICOHP_eV": -1.88, "ICOBI": 0.31}, "S–Si": {"length_Å": 2.266, "range_Å": [2.2, 2.33], "ICOHP_eV": -5.08, "ICOBI": 0.72}}, {"atoms": "2 S, bonded to 2 Ni and 2 Si", "height_over_those_Å": 1.46, "Bader_charge_e": -1.02, "Löwdin_charge_e": -0.27, "S–Ni": {"length_Å": 2.368, "range_Å": [2.31, 2.43], "ICOHP_eV": -1.5, "ICOBI": 0.23}, "S–Si": {"length_Å": 2.325, "range_Å": [2.26, 2.39], "ICOHP_eV": -3.95, "ICOBI": 0.56}}, {"atoms": "2 S, bonded to 2 Ni and 1 Si", "height_over_those_Å": 1.45, "Bader_charge_e": -1.03, "Löwdin_charge_e": -0.31, "S–Ni": {"length_Å": 2.237, "ICOHP_eV": -2.26, "ICOBI": 0.33}, "S–Si": {"length_Å": 2.101, "ICOHP_eV": -7.22, "ICOBI": 0.99}}, {"atoms": "2 S, bonded to 2 Si", "height_over_those_Å": 1.47, "Bader_charge_e": -1.19, "Löwdin_charge_e": -0.19, "S–Si": {"length_Å": 2.182, "ICOHP_eV": -5.86, "ICOBI": 0.8}}], "lowest_and_highest_added_atom_over_the_starting_top_Å": [1.38, 1.56], "mean_distance_to_the_nearest_like_added_atom_Å": {"S": 3.33}, "the_surface's_atoms": [{"atoms": "6 Ni, bonded to 1 S of the added atoms", "rise_Å": 0.06, "Bader_charge_e": [-0.41, -0.2], "change_of_Löwdin_charge_e": 0.03, "back_bonds_an_atom": {"before": 4.5, "kept": 3.8, "broken": 0.7}, "kept_back_bonds": {"to": "Si", "length_Å": [2.295, 2.35], "ICOHP_eV": [-2.1, -1.98], "ICOBI": [0.346, 0.32]}}, {"atoms": "2 Ni, bonded to 2 S of the added atoms", "rise_Å": 0.07, "Bader_charge_e": [-0.41, -0.16], "change_of_Löwdin_charge_e": 0.05, "back_bonds_an_atom": {"before": 4.5, "kept": 4.0, "broken": 0.5}, "kept_back_bonds": {"to": "Si", "length_Å": [2.285, 2.314], "ICOHP_eV": [-2.15, -1.96], "ICOBI": [0.354, 0.301]}}, {"atoms": "2 Si, bonded to 1 S of the added atoms", "rise_Å": 0.03, "Bader_charge_e": [0.29, 0.93], "change_of_Löwdin_charge_e": 0.2, "back_bonds_an_atom": {"before": 5.0, "kept": 4.5, "broken": 0.5}, "kept_back_bonds": {"to": "Ni, Si", "length_Å": [2.366, 2.338], "ICOHP_eV": [-2.22, -2.19], "ICOBI": [0.362, 0.34]}}, {"atoms": "6 Si, bonded to 2 S of the added atoms", "rise_Å": 0.15, "Bader_charge_e": [0.29, 1.34], "change_of_Löwdin_charge_e": 0.39, "back_bonds_an_atom": {"before": 5.0, "kept": 4.2, "broken": 0.8}, "kept_back_bonds": {"to": "Ni, Si", "length_Å": [2.374, 2.413], "ICOHP_eV": [-2.12, -1.81], "ICOBI": [0.348, 0.268]}}], "broken_back_bonds_in_the_cell": 6}, "levels_eV": {"work_function_before_and_after": {"r²SCAN+rVV10": [4.78, 5.09], "RPBE": [4.55, 4.85], "rev-vdW-DF2": [4.87, 5.15]}, "its_change": {"r²SCAN+rVV10": 0.31, "RPBE": 0.3, "rev-vdW-DF2": 0.28}}, "other_structures": {"others_that_r²SCAN+rVV10_relaxed_to_within_0.01_to_0.2_eV_a_cell": 0, "some_with_other_sites_or_bonds (which needn't be the next lowest)": [{"r²SCAN+rVV10_energy_above_this_one_eV_a_cell": 0.29, "added_atoms": "4 S bonded to 1 Ni and 2 Si; 2 S bonded to 2 Ni and 1 Si; 2 S bonded to 2 Ni and 2 Si. Broken bonds of the surface's own: 7."}]}, "structure": {"about": "Relaxed in r²SCAN+rVV10, in Cartesian Å, and without its 32 deepest atoms.", "cell": [[10.179, 0.0, 0.0], [0.0, 11.095, 0.0], [0.0, 0.0, 26.0]], "added": ["S 2.84 6.56 10.18", "S 7.93 1.01 10.18", "S 6.59 8.88 10.15", "S 1.50 3.33 10.15", "S 0.96 10.98 10.15", "S 6.05 5.43 10.15", "S 9.97 7.53 9.99", "S 4.88 1.98 9.99"], "others": ["Si 1.42 1.68 8.86", "Si 6.51 7.22 8.86", "Si 1.74 7.83 8.76", "Si 6.83 2.28 8.76", "Ni 2.47 4.66 8.65", "Ni 7.56 10.21 8.65", "Si 4.25 5.96 8.65", "Si 9.34 0.42 8.65", "Ni 7.51 4.49 8.63", "Ni 2.42 10.04 8.63", "Ni 5.06 3.81 8.63", "Ni 10.15 9.36 8.63", "Si 4.19 0.40 8.63", "Si 9.28 5.95 8.63", "Ni 5.05 9.41 8.59", "Ni 10.14 3.86 8.59", "Si 3.41 3.28 7.09", "Si 8.50 8.83 7.09", "Si 8.55 3.24 7.07", "Si 3.47 8.79 7.07", "Ni 2.61 1.09 7.05", "Ni 7.70 6.64 7.05", "Ni 0.04 1.68 7.03", "Ni 5.13 7.23 7.03", "Si 0.90 5.11 7.02", "Si 5.99 10.66 7.02", "Ni 0.06 7.30 6.95", "Ni 5.15 1.75 6.95", "Ni 2.57 6.61 6.93", "Ni 7.66 1.06 6.93", "Si 0.92 10.58 6.93", "Si 6.01 5.03 6.93", "Ni 10.13 3.82 5.38", "Ni 5.04 9.37 5.38", "Ni 2.52 10.06 5.36", "Ni 7.61 4.51 5.36", "Si 1.64 2.32 5.35", "Si 6.73 7.87 5.35", "Ni 2.49 4.51 5.35", "Ni 7.58 10.06 5.35", "Si 4.18 0.47 5.32", "Si 9.27 6.02 5.32", "Si 4.19 6.00 5.32", "Si 9.28 0.45 5.32", "Ni 5.02 3.80 5.32", "Ni 10.11 9.35 5.32", "Si 1.64 7.89 5.30", "Si 6.73 2.34 5.30"]}, "run_times": ["r²SCAN+rVV10 relaxation of the starting surface in our DFT code, with other functionals' single points (80 atoms): 3,146 s on 16 vCPUs (Intel Xeon).", "r²SCAN+rVV10 relaxations of a gas in our DFT code, with other functionals' single points, 6 runs (1 to 3 atoms): 29 to 671 s each on 8 vCPUs (AMD EPYC).", "relaxations with the treatment undone, on the learned potential PET-MAD-S (1.6): 111 s on 32 vCPUs (Intel Xeon).", "r²SCAN+rVV10 relaxations of the surfaces that products leave behind, in our DFT code, with other functionals' single points, 2 runs (79 to 87 atoms): 815 to 5,971 s each on 32 vCPUs (Intel Xeon).", "basin hopping on the learned potentials PET-MAD-XS and PET-MAD-S (1.6), 2 runs (88 atoms): 1,683 to 1,846 s each on 16 vCPUs (AMD EPYC).", "random changes to structures, with no calculation: 9 s on 4 vCPUs (AMD EPYC).", "relaxations with a learned potential, and not DFT, 3 runs (88 atoms): 1 to 23 s each on one shared H100.", "r²SCAN+rVV10 relaxations of a coverage's candidates in our DFT code, with other functionals' single points, 2 runs (88 atoms): 1,970 to 4,624 s each on 32 vCPUs (AMD EPYC, Intel Xeon)."]}